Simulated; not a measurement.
{"formula": "Sc4RuInGa2", "space_group": "R-3m", "property": "Bader charges", "method": {"name": "r²SCAN, with Bader's analysis of the density", "program": "our DFT code", "known_error": "In our tests on over 100 crystals, our DFT code's and VASP's mean charges of an element differed by 0.01 e in the median, and by about 0.3 e at most, in perchlorates, where our DFT code's match a calculation with all the electrons."}, "notes": ["Sites are numbered by element in the order of the structure's list, and are given only where an element's atoms differ by 0.05 e or more.", "A Bader charge is not an oxidation state: in a salt it's usually smaller, and in an alloy it also counts how the atoms share the space.", "Our own script averages the atoms' charges, and gives any maximum of the density on a bond between two like atoms of a non-metal or metalloid to those atoms.", "Electrons between the atoms, as in an electride, count as an atom's unless the density has a maximum there."], "values": {"mean_charges_e": {"Sc": 1.43, "Ru": -2.05, "In": -1.26, "Ga": -1.21}, "charges_of_unlike_sites_e": {"Sc1": 1.39, "Sc2": 1.48}, "mean_basin_volumes_Å3": {"Sc": 11.7, "Ru": 28.0, "In": 28.4, "Ga": 24.0}}, "structure": {"cell": {"a": 4.752, "c": 23.169}, "sites": [["Sc", "6c", 0, 0, 0.1174], ["Sc", "6c", 0, 0, 0.3702], ["Ru", "3a", 0, 0, 0], ["In", "3b", 0, 0, 0.5], ["Ga", "6c", 0, 0, 0.2499]], "relaxed_in": "r²SCAN", "starting_structure": "a calculated one from the Alexandria database"}, "ground_state": {"method": "r²SCAN", "program": "our DFT code", "energy_above_hull_meV_per_atom": 57, "magnetic_order": "none"}, "run_times": {"this_property": ["Our DFT code, r²SCAN single point with Bader charges (8 atoms, 784 k-points): 23 s on 4 vCPUs (AMD EPYC)."]}}